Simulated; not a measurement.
{"formula": "Ba2LaTaO6", "space_group": "P2_1/c", "property": "point defect", "of": {"defect": "La on Ba's site"}, "method": {"name": "HSE06 supercell at one k-point, with the atoms held where r²SCAN left them after a search in PBEsol, and corrected for its size", "program": "VASP 6.6.1, with our DFT code for the band gap and the permittivities, and pydefect 0.10.1 for the correction"}, "notes": ["Charges from +1 to −1 were calculated, in a supercell of 80 atoms whose images lie 12.2 Å apart. There, at one mean-value k-point, away from Γ, VASP relaxed eleven defect structures with PBEsol, and then, with r²SCAN, the best at each charge that the defect held. A relaxation stops, often at its first step in the second functional, once it is predicted to gain under 4 meV more in the first or 8 meV in the second, and that gain is counted. One that runs out of steps may have up to 50 meV left. The size correction (after Kumagai and Oba) uses a static permittivity of 31 to 47 by axis.", "Only the nearest neighbours are listed, so longer bonds may be left out.", "In such a compound of Ta, HSE06's gap may be too wide as well as too narrow, and the levels' depths err with it.", "The remaining notes are on the crystal's structure and ground state.", "In a wide-gap oxide of Ti, V, Nb, Ta, Mo or W, the gap in r²SCAN is typically 0 to 15% below the measured edge of absorption, by our tests."], "caution": "Some of these results are doubtful; see the notes after them.", "structure": {"cell": {"a": 6.165, "b": 6.097, "c": 10.537, "beta": 125.15}, "sites": [["Ba", "4e", 0.2585, 0.0067, 0.752], ["La", "2a", 0, 0, 0], ["Ta", "2d", 0.5, 0, 0.5], ["O", "4e", 0.2029, 0.0045, 0.2737], ["O", "4e", 0.3053, 0.7222, 0.0387], ["O", "4e", 0.3227, 0.2395, 0.5391]], "relaxed_in": "r²SCAN", "starting_structure": "a calculated one from the Materials Project"}, "values": {"host_band_gap_eV": 5.09, "stable_charges": null, "transition_levels": [{"charges": "+1/0", "above_valence_band_eV": null, "below_conduction_band_eV": null}]}, "ground_state": {"method": "r²SCAN", "program": "our DFT code", "energy_above_hull_meV_per_atom": 0, "magnetic_order": "none"}, "notes_on_the_results": {"notes": ["VASP then ran HSE06 on two of the defect's structures and on the perfect cell, with the atoms held. Those are the states that were stable in r²SCAN or might become so, with any other spin that lay lowest in PBEsol but that neither of the two could hold, and the hybrid hasn't tested any other charge. The valence-band top is the perfect cell's highest level, moved by r²SCAN's step from its k-point to the true top, and the gap of 5.1 eV is HSE06's by our DFT code. These values leave out spin–orbit coupling, which narrows the ground state's gap by 0.02 eV.", "The study in r²SCAN has these doubts. At a charge of 0 the electron settles on La, whose empty 4f levels r²SCAN puts too low, so that charge's energy and levels aren't settled. The hybrid ran only on its structures, so a level beside a charge of 0 isn't settled here either.", "As the Fermi level rises through the gap, the defect's charge seems to go from +1 to 0. (+1/0) isn't settled: at a charge of 0, the study in r²SCAN, with self-interaction taken out, traps its electron, and the hybrid binds it less than that study does, and by under 0.6 eV if at all, on a structure from that study. It isn't known whether the defect can turn negative.", "Counting from the valence-band top, the study from r²SCAN's energies, in the same gap, has (+1/0) at 4.50 eV. That study's energy at a charge of 0 isn't plain r²SCAN's, whose self-interaction tends to spread a carrier. The trapped electron's energy is taken from its orbital, as calculated in the same structure without that carrier. Not all of that study's levels are settled.", "At a charge of +1, it has 7 O at 2.49 to 3.15 Å, where Ba had 8 O at 2.70 to 3.21 Å (of which 1 O is now 3.51 Å away).", "With self-interaction taken out, the study in r²SCAN traps an electron 0.60 eV from the conduction-band bottom, at a charge of 0. Methods can differ by half an eV or more on such a carrier, even on one structure.", "Where La has a partly filled d or f shell, its levels are less sure, since its structures and spins come from semilocal functionals, and a hybrid too can misplace such a shell. At a charge of −1 the extra electrons spread widely from each of the search's usual starting structures that settled in PBEsol, whose conduction band lies too low. So four distorted starting structures were relaxed again at a k-point where that band lies 0.16 eV higher. The lowest structure that kept those electrons localised was relaxed in r²SCAN at the usual k-point, and kept them there too.", "These further numbers aren't settled. A state at a charge of 0 isn't counted, since a carrier is bound less than in r²SCAN with its self-interaction taken out. If it is counted, then by HSE06's own states, at +1 and 0, (+1/0) lies 0.64 eV inside the conduction band.", "No starting structure put a second electron into the first one's distortion, so a state with two may lie lower than any here, which would deepen its level or add one."], "on_the_method": {"known_error": "This sort of defect wasn't checked systematically, but donors' levels deeper than 0.1 eV were 0.3 eV from measured ones on average, and anion vacancies' 0.5 eV."}}, "run_times": {"this_property": ["Our DFT code, r²SCAN single point (20 atoms, 36 k-points): 9 s on 4 vCPUs (AMD EPYC).", "Our DFT code, r²SCAN single point (20 atoms, 108 k-points): 12 s on 16 vCPUs (AMD EPYC).", "Our DFT code, HSE06 single point with band energies (20 atoms, 18 k-points, bands at 4 k-points): 1.7 min on 16 vCPUs (AMD EPYC).", "Our DFT code, r²SCAN single point with band energies (20 atoms, 75 k-points, bands at 4 k-points): 13 s on 4 vCPUs (AMD EPYC).", "Our DFT code, r²SCAN DFPT Γ-point phonons, permittivity and Born charges with their ground state (20 atoms, 36 k-points, further k-points of its own for the field's response): 80 s on 16 vCPUs (AMD EPYC).", "pydefect, finite-size charge corrections, 20 runs: 2 to 3 s each on 4 vCPUs, summing to 45 s.", "Its runs, timed or not, include those on the perfect crystal, and the semilocal search for the defect's structures."]}}